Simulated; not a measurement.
{"formula": "Ba2Mg12Au7", "space_group": "P-6", "property": "relaxed structure and formation energy", "method": {"name": "r²SCAN", "program": "our DFT code", "known_error": "On alloys and other crystals with few anions or none in our tests, it missed measured formation enthalpies by 0.05 eV per atom and volumes by 1.5% on average. Its competing phases and elements may have used any of our builds. Put on one zero, their energies agreed within 0.13 meV per atom in nine of ten, but about one magnetic run in fifty ended in another state."}, "notes": ["A learned potential took the relaxation's first steps, and DFT finished it. No distortion of lower symmetry was looked for, except any that an order of spins or orbitals brings, so the crystal may be unstable against one.", "The values with spin–orbit coupling rest on a further run, with no atom moved. All the others leave it out. In our tests on six compounds, our DFT code and VASP differed by 0.01 eV per atom on average in the coupling's effect on the formation energy.", "The hull is built from a list of measured and predicted phases of these elements, in the same method. Most of those were relaxed by a learned potential and then loosely by DFT, which in a few left the potential's cell as it was.", "In our tests the cohesive energies of 22 transition metals missed by 0.4 eV per atom on average, and a compound carries its elements' errors in proportion.", "The states at the Fermi level are averaged over about 0.1 eV.", "A label such as Ba1 counts that element's sites, in the structure's order.", "The formation energy is relative to bcc Ba, hcp Mg and fcc Au.", "Our list of phases has no other structure of this formula, so none was compared."], "structure": {"cell": {"a": 11.18, "c": 4.323}, "sites": [["Ba", "1a", 0, 0, 0], ["Ba", "1d", "1/3", "2/3", 0.5], ["Mg", "3j", 0.1015, 0.386, 0], ["Mg", "3j", 0.3923, 0.209, 0], ["Mg", "3k", 0.0458, 0.758, 0.5], ["Mg", "3k", 0.5472, 0.1194, 0.5], ["Au", "1e", "2/3", "1/3", 0], ["Au", "3j", 0.0653, 0.6136, 0], ["Au", "3k", 0.2605, 0.0391, 0.5]], "relaxed_in": "r²SCAN", "before_relaxation": {"source": "a calculated one from the Alexandria database", "space_group": "P-6", "cell": {"a": 11.172, "c": 4.436}, "sites": [["Ba", "1a", 0, 0, 0], ["Ba", "1d", "1/3", "2/3", 0.5], ["Mg", "3j", 0.1044, 0.3866, 0], ["Mg", "3j", 0.3899, 0.2055, 0], ["Mg", "3k", 0.0452, 0.7567, 0.5], ["Mg", "3k", 0.5489, 0.1212, 0.5], ["Au", "1e", "2/3", "1/3", 0], ["Au", "3j", 0.0635, 0.6126, 0], ["Au", "3k", 0.2612, 0.0379, 0.5]]}}, "values": {"formation_energy_eV_per_atom": -0.554, "energy_above_hull_meV_per_atom": 0, "cohesive_energy_eV_per_atom": 2.87, "band_gap_eV": 0.0, "states_at_fermi_level_per_eV_per_atom": 0.44, "unenhanced_sommerfeld_coefficient_mJ_per_K2_per_mol_of_atoms": 1.04, "density_g_per_cm3": 6.9, "volume_Å3_per_atom": 22.28, "magnetic_order": "none", "formation_energy_with_spin_orbit_eV_per_atom": -0.57, "band_gap_with_spin_orbit_eV": 0.0, "states_at_fermi_level_with_spin_orbit_per_eV_per_atom": 0.43, "dimensions_of_bonding": 3, "is_polar": false, "nearest_neighbours_Å": {"Mg–Au": 2.66, "Ba–Au": 3.47}, "neighbours": {"Ba1": "6 Au at 3.47 Å and 12 Mg (6 at 3.69, 3 at 3.80 and 3 at 3.87 Å)", "Ba2": "6 Au at 3.50 Å and 9 Mg (6 at 3.62 and 3 at 3.83 Å)", "Mg1 and Mg3": "4 Au at 2.76 to 2.89 Å, 5 Mg at 3.05 to 3.49 Å and 3 Ba at 3.62 to 3.87 Å", "Mg2": "4 Au (1 at 2.66, 1 at 2.75 and 2 at 2.77 Å), 7 Mg at 3.05 to 3.26 Å and 1 Ba at 3.80 Å", "Mg4": "5 Au (1 at 2.86, 2 at 2.99 and 2 at 3.00 Å) and 9 Mg at 3.20 to 3.60 Å", "Au1": "9 Mg (3 at 2.66 and 6 at 3.00 Å) [tricapped trigonal prism]", "Au2": "7 Mg at 2.75 to 2.99 Å and 2 Ba at 3.50 Å", "Au3": "7 Mg at 2.76 to 2.89 Å and 2 Ba at 3.47 Å"}, "shortest_distances_of_other_pairs_Å": {"Au–Au": 3.96}, "lowest_mixture_of_other_formulas": [{"formula": "BaMg2Au2", "space_group": "I4/mmm", "share_of_atoms": 0.476, "formation_energy_eV_per_atom": -0.65, "structure_is_from": "OQMD"}, {"formula": "Mg3Au", "space_group": "P6_3cm", "share_of_atoms": 0.381, "formation_energy_eV_per_atom": -0.434, "structure_is_from": "the Materials Project"}, {"formula": "Mg2Au", "space_group": "Pnma", "share_of_atoms": 0.143, "formation_energy_eV_per_atom": -0.512}], "energy_above_that_mixture_meV_per_atom": -6}, "notes_on_the_results": {"notes": ["The relaxed crystal is itself among the listed phases, one from Alexandria.", "No lower state came from starting with parallel spins."]}, "run_times": {"relaxation_and_ground_state": ["The learned potential PET-MAD, first guess at the structure, which DFT may not use (21 atoms): 15 s on 4 vCPUs (AMD EPYC).", "Our DFT code, r²SCAN single point (21 atoms, 20 k-points, spin-polarised): 33 s on 4 vCPUs (AMD EPYC).", "Our DFT code, r²SCAN single point, 4 runs (21 atoms): from 9 s (128 k-points, light settings) to 19 s (128 k-points, spin-polarised, light settings) on 16 vCPUs (AMD EPYC), summing to 64 s.", "Our DFT code, r²SCAN relaxation, 2 runs (21 atoms): 19 s (144 k-points, 4 steps) and 37 s (275 k-points, 7 steps) on 16 vCPUs (AMD EPYC).", "Our DFT code, r²SCAN single point with band energies (21 atoms, 144 k-points, bands at 78 k-points): 41 s on 16 vCPUs (AMD EPYC).", "Our DFT code, r²SCAN single point with density of states (21 atoms, 63 k-points, 504-point k-mesh for the density of states): 23 s on 16 vCPUs (AMD EPYC).", "Our DFT code, r²SCAN+SOC single point with density of states (21 atoms, 63 k-points, 504-point k-mesh for the density of states): 90 s on 16 vCPUs (AMD EPYC).", "Together these used 76 vCPU-minutes."]}}